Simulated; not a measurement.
{"formula": "La2HfZrP4", "space_group": "P2/m", "property": "optical response and colour of a metal", "method": {"name": "r²SCAN", "program": "dft", "known_error": "In our tests on 21 metals, its reflectance near 633 nm missed the measured one by 4 percentage points in the median, but by 19 to 28 in copper, TiN and AuAl₂, and in an earlier test by 38 in VN."}, "notes": ["The spectrum is that of independent particles, without local fields or spin–orbit coupling. The free electrons' damping isn't calculated, but taken as 0.1 eV. The transitions between bands are smeared by 0.1 eV, and their lifetimes, which would smooth peaks and dips, are left out.", "A reflectance is a flat surface's at normal incidence, and the colour is that of its mirror reflection in daylight. They and ε are means over polarisations. The film is free-standing and has that mean ε, and the sunlight is AM1.5G. The sphere is far smaller than the wavelength, and a value for a range is a mean over photon energy.", "r²SCAN misplaces the f levels of La, so the transitions from or to them are unreliable.", "The lowest plasmon is taken as the first energy at which ε₁ rises through zero with an ε₂ under 2, or under 5 if that zero is sharp. The strongest peak of energy loss can lie far higher. Over 8 eV ε₁ often grazes zero, so the plasmon can be many eV wide, and another zero could have counted. Its energy hasn't been tested against measurement."], "values": {"unscreened_plasma_energy_of_free_electrons_eV": 4.53, "least_unscreened_plasma_energy_over_polarisations_eV": 4.35, "polarisation_of_plasmon_and_onset": "none, as they are those of the mean ε", "lowest_plasmon_eV": 16.32, "interband_onset_eV": null, "reflectance_percent": {"450 nm": 37, "550 nm": 36, "633 nm": 31, "650 nm": 30}, "permittivity_at_633_nm": {"ε1": 8.3, "ε2": 6.8}, "interband_ε2": {"0.5 eV": 14, "0.75 eV": 10, "1 eV": 6.3, "1.25 eV": 5.8, "1.5 eV": 5.1, "2 eV": 6.9, "3 eV": 9.6, "5 eV": 10}, "colour_CIELAB": {"L*": 66, "a*": -6, "b*": -2, "C*": 6}, "sunlight_absorbed_by_an_opaque_piece_percent": 57, "daylight_through_a_10_nm_film_percent": 40, "width_of_hyperbolic_range_eV": 0.0, "absorption_of_a_small_sphere_in_water_um2_per_um3": {"400 to 700 nm": 12, "700 to 1350 nm": 13}, "mean_interband_ε2_from_800_to_2500_nm": 7.4}, "structure": {"cell": {"a": 6.822, "b": 3.938, "c": 7.01, "beta": 108.93}, "sites": [["La", "1a", 0, 0, 0], ["La", "1e", 0.5, 0.5, 0], ["Hf", "1f", 0, 0.5, 0.5], ["Zr", "1g", 0.5, 0, 0.5], ["P", "2m", 0.2364, 0, 0.716], ["P", "2n", 0.2587, 0.5, 0.2828]], "relaxed_in": "r²SCAN", "starting_structure": "a calculated one from the Alexandria database"}, "ground_state": {"method": "r²SCAN", "program": "dft", "energy_above_hull_meV_per_atom": 31, "magnetic_order": "none"}, "notes_on_the_results": {"notes": ["The free electrons' plasma energy is 4.53 eV (4.6 along a, 4.6 along b and 4.3 perpendicular to the ab plane). The mean ε₁ first rises through zero at 1.38 eV, but with an ε₂ of 6.0 that is too damped to count as a plasmon. The lowest zero that is sharp, or has little loss, is the plasmon at 16.32 eV.", "Up to 8 eV, the mean ε₂ of the transitions between bands has a local peak of 12 at 2.5 eV. It is already over 1 at 0.3 eV, the lowest energy that is looked at, so no onset is given. A clear window, in which it stays under 1 just above the plasmon, is looked for only where the plasmon lies under 5 eV.", "At 633 nm, depending on the polarisation, the reflectance runs from 29 to 32%, a contrast of 3 points.", "Between 0.5 and 5 eV, a small sphere of it in water absorbs with its most prominent peak at 1.29 eV, where its cross-section for each volume is 20 μm² per μm³ and ε is −1.7 + 6.3i for the polarisation that absorbs most. By 5 eV that cross-section has risen further, to 44. The sphere's plasmon needs ε₁ near −3.5 and a small ε₂.", "From 5.23 eV to 6.28 eV, ε₁ is negative for one polarisation and positive for another. But to count as hyperbolic it has to be larger in size than ε₂ in both, and no such range is 0.05 eV wide. Within that stretch it comes nearest at 5.80 eV, where ε is −1.3 + 8.7i along a and 1.3 + 8.9i perpendicular to the ab plane."]}, "run_times": {"this_property": ["r²SCAN single point with independent-particle optics (8 atoms, 336 k-points, 168-point k-mesh for the optics, 126 bands, k·p interpolation between the k-points): 2.1 min on 4 vCPUs (AMD EPYC)."]}}